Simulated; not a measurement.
{"formula": "YNiC2", "space_group": "Amm2", "property": "relaxed structure and ground state", "method": {"name": "HSEsol", "program": "dft", "in_general": "The crystal is relaxed with density functional theory in a plane-wave PAW code, using HSEsol, a hybrid of PBEsol with a quarter of exact exchange at short range, with spin. DFT starts from a learned potential's guess (PET-MAD or PET-OMat) where that lies near the starting structure, and from the starting structure too where the guess goes far. A few collinear magnetic orders are tried wherever a moment survives, and the relaxation keeps the starting symmetry unless such an order lowers it. All this is at 0 K, for perfectly ordered crystals, without zero-point energy, spin–orbit coupling, a Hubbard U or long-range dispersion forces. Here r²SCAN relaxes each crystal first and searches its magnetic orders. HSEsol then relaxes it again on a coarser k-mesh, and its energy is corrected to the usual mesh by the change that r²SCAN shows between the two. In HSE06, where we tested it, that leaves an error of about 2 meV per atom in an insulator, and up to 20 in a metal. Where both functionals give a crystal no moments and a gap of over 0.15 eV, and r²SCAN shows that the coarser mesh displaces its structure, that is corrected in the same way.", "caveats": ["Elemental Ni's magnetic order and energy are in doubt, since its d orbitals have several states. In our tests in HSE06, a ferromagnet of lower symmetry lay 0.05 eV per atom below the cubic one that was compared.", "HSEsol keeps HSE06's screening length, which HSE06's authors chose partly by its agreement with 13 solids' measured band gaps."]}, "notes": ["HSEsol began from r²SCAN's result, and ran on a coarser k-mesh. Its energy is corrected to the usual mesh by the change that r²SCAN shows between the two, which in a metal leaves it uncertain by 5 to 20 meV per atom.", "Elemental Ni's magnetic order and energy are in doubt, since its d orbitals have several states. In our tests in HSE06, a ferromagnet of lower symmetry lay 0.05 eV per atom below the cubic one that was compared."], "values": {"volume_Å3_per_atom": 11.73, "density_g_per_cm3": 6.08, "formation_energy_eV_per_atom": -0.447, "band_gap_eV": 0.0, "magnetic_order": "none"}, "structure": {"cell": {"a": 3.552, "b": 4.445, "c": 5.942}, "sites": [["Y", "2a", 0, 0, 0], ["Ni", "2b", 0.5, 0, 0.3934], ["C", "4e", 0.5, 0.1528, 0.6999]], "relaxed_in": "HSEsol", "starting_structure": "a calculated one from the Materials Project", "before_relaxation": {"space_group": "Amm2", "cell": {"a": 3.611, "b": 4.486, "c": 5.982}, "sites": [["Y", "2a", 0, 0, 0], ["Ni", "2b", 0.5, 0, 0.3897], ["C", "4e", 0.5, 0.1526, 0.6999]]}}, "notes_on_the_results": {"notes": ["Relaxed YNiC₂: space group Amm2, 4 atoms in the primitive cell, 11.73 Å³ per atom, 6.08 g/cm³", "Neighbours: Y has 8 C (4 at 2.61 and 4 at 2.64 Å) and 6 Ni (4 at 2.91 and 2 at 2.94 Å). Ni has 4 C (2 at 1.92 and 2 at 1.94 Å) and 6 Y (4 at 2.91 and 2 at 2.94 Å). C has 1 C at 1.36 Å, 2 Ni at 1.92 and 1.94 Å and 4 Y (2 at 2.61 and 2 at 2.64 Å). The shortest Y–Y distance is 3.55 Å and Ni–Ni 3.55 Å.", "Formation energy: −0.447 eV per atom, from hcp Y (space group P6_3/mmc, ferromagnetic in the lowest state that our search found in HSEsol, unlike the real metal), ferromagnetic fcc Ni (space group Fm-3m) and graphite (space group P6_3/mmc).", "Magnetism: no moments. No lower state with moments came from a search in r²SCAN, or from a start with high spins in HSEsol.", "r²SCAN had relaxed the crystal to 12.11 Å³ per atom.", "Band gap (HSEsol): none, so it is a metal."]}, "run_times": {"this_calculation": ["r²SCAN single point, 6 runs (4 atoms): from 6 s (640 k-points, light settings) to 35 s (4,500 k-points) on 4 vCPUs, summing to 77 s.", "r²SCAN relaxation (4 atoms, 800 k-points, 6 steps): 13 s on 4 vCPUs (AMD EPYC).", "r²SCAN relaxation (4 atoms, 4,050 k-points, 4 steps): 23 s on 16 vCPUs (AMD EPYC).", "HSEsol single point, 3 runs (4 atoms, 9×9×9 k-mesh): from 53 s to 1.7 min (spin-polarised) on 16 vCPUs, summing to 4.2 min.", "HSEsol relaxation (4 atoms, 9×9×9 k-mesh, 7 steps): 4.7 min on 16 vCPUs (AMD EPYC).", "Together these used 2.6 vCPU-hours."]}}